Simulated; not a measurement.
{"formula": "ScTi2In", "space_group": "Cmcm", "property": "magnetic moments under pressure", "method": {"name": "r²SCAN, from cells of slightly less and more volume with the shape and atoms relaxed, at 0 K", "program": "dft", "known_error": "In our tests of r²SCAN on three strongly magnetic metals, the net moment's fall with pressure was within 12% of the measured one in two of them, but three times too small in YFe₂, and in 29 crystals whose d ln m/d ln V was 1 or more, another meta-GGA found no magnetic order in half, and typically differed by a factor of two in the rest."}, "notes": ["The remaining notes are on the crystal's structure and ground state.", "r²SCAN can give a metal moments that are too large, or that the real one lacks, and can choose the wrong order."], "caution": "Some of these results are doubtful; see the notes after them.", "values": {"log_moment_slope_with_log_volume": 0.4, "hydrostatic_bulk_modulus_GPa": 86.0}, "structure": {"cell": {"a": 5.963, "b": 11.061, "c": 4.911}, "sites": [["Sc", "4c", 0, 0.1832, 0.25], ["Ti", "8g", 0.2572, 0.4328, 0.25], ["In", "4c", 0, 0.6649, 0.25]], "relaxed_in": "r²SCAN", "starting_structure": "a calculated one from the Open Quantum Materials Database"}, "ground_state": {"method": "r²SCAN", "program": "dft", "energy_above_hull_meV_per_atom": 33, "magnetic_order": "ferromagnetic"}, "notes_on_the_results": {"notes": ["With 2% less and more volume (steps of 0.02 in ln V), and the shape and atoms relaxed, in the same magnetic order, the pressure changes by +1.79 and −1.65 GPa, which is a bulk modulus of 86.0 GPa. Each 1% of volume changes a by 0.32%, b by 0.39% and c by 0.29%.", "The integral of the spin density's size, which is 1.02 μB per atom, changes by −0.85% when squeezed and by +0.76% when stretched, so d ln m/d ln V is 0.40. The net moment changes by −0.021 and +0.018 μB per formula unit.", "Its elastic constants didn't settle whether the structure is mechanically stable, and these results are for it with its symmetry kept.", "The remaining notes are on the crystal's structure and ground state.", "The search of magnetic orders also led to another form, with space group P2_1/m and 20.17 Å³ per atom, which is 6 meV per atom lower, and which the energy above the hull doesn't count."]}, "run_times": {"this_property": ["r²SCAN relaxation in a fixed cell, 6 runs (8 atoms, 576 k-points, spin-polarised): from 29 s (2 steps) to 70 s (4 steps) on 16 vCPUs (Intel Xeon), summing to 4.5 min."]}}